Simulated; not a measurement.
{"formula": "Ti2PTe", "space_group": "R3m", "property": "Bader charges", "method": {"name": "r²SCAN, with Bader's analysis of the density", "program": "our DFT code", "known_error": "In our tests on over 100 crystals, our DFT code's and VASP's mean charges of an element differed by 0.01 e in the median, and by about 0.3 e at most, in perchlorates, where our DFT code's match a calculation with all the electrons."}, "notes": ["A Bader charge is not an oxidation state: in a salt it's usually smaller, and in an alloy it also counts how the atoms share the space.", "Our own script averages the atoms' charges, and gives any maximum of the density on a bond between two like atoms of a non-metal or metalloid to those atoms.", "Electrons between the atoms, as in an electride, count as an atom's unless the density has a maximum there.", "The values leave out spin–orbit coupling."], "values": {"mean_charges_e": {"Ti": 1.41, "P": -1.78, "Te": -1.03}, "mean_basin_volumes_Å3": {"Ti": 10.8, "P": 22.3, "Te": 29.8}}, "structure": {"cell": {"a": 3.652, "c": 19.124}, "sites": [["Ti", "3a", 0, 0, 0], ["Ti", "3a", 0, 0, 0.2034], ["P", "3a", 0, 0, 0.6008], ["Te", "3a", 0, 0, 0.7701]], "relaxed_in": "r²SCAN", "starting_structure": "a calculated one from the Alexandria database"}, "ground_state": {"method": "r²SCAN", "program": "our DFT code", "energy_above_hull_meV_per_atom": 102, "magnetic_order": "none"}, "run_times": {"this_property": ["Our DFT code, r²SCAN single point with Bader charges (4 atoms, 2,916 k-points): 30 s on 4 vCPUs (Intel Xeon)."]}}